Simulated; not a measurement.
{"formula": "Bi2TeO6", "space_group": "Cmce", "property": "barrier to an ion's migration", "of": {"ion": "Bi", "charge": 3, "mechanism": "vacancy", "path": "the easiest"}, "method": {"name": "a search for hops in the learned potential PET-MAD, which gave no path to be calculated in r²SCAN", "program": "UPET 0.3.1 and ASE 3.30", "known_error": "Ions with a charge of over 2, whose supercells err more, weren't tested against measurements, but plain r²SCAN missed 15 measured barriers of other vacancies by 0.12 eV on average."}, "notes": ["Within one search, any second potential only recalculates the energies, with no atom moved, and its figures aren't given here.", "The values leave out spin–orbit coupling.", "The remaining notes are on the crystal's structure and ground state.", "A real form can lie above another if it is made at high pressure or temperature. DFT can also misrank two forms, as r²SCAN puts rutile above anatase, and hcp Co above bcc."], "caution": "Some of these results are doubtful; see the notes after them.", "values": {"barrier_eV": null}, "structure": {"cell": {"a": 5.387, "b": 16.665, "c": 5.386}, "sites": [["Bi", "8f", 0, 0.1729, 0.4869], ["Te", "4a", 0, 0, 0], ["O", "8e", 0.25, 0.2483, 0.25], ["O", "8e", 0.25, 0.4721, 0.25], ["O", "8f", 0, 0.1094, 0.0778]], "relaxed_in": "r²SCAN", "starting_structure": "a calculated one from the Materials Project"}, "ground_state": {"method": "r²SCAN", "program": "dft", "energy_above_hull_meV_per_atom": 8, "magnetic_order": "none"}, "notes_on_the_results": {"notes": ["No barrier is given, since in the learned potential PET-MAD the atoms round the vacancy rearrange too far for it to be followed from site to site, which can be a sign that the crystal itself is unstable. That rests on structures that the potential relaxed and DFT didn't.", "The remaining notes are on the crystal's structure and ground state.", "The crystal lies 8 meV per atom above another structure of this formula, one from our own calculations in space group P2_1/c.", "Without spin–orbit coupling, a wide gap in r²SCAN of an oxide of Bi is typically within about 10% of the measured edge of absorption."]}, "run_times": {"this_property": ["The learned potential PET-MAD, relaxations and nudged elastic bands for a vacancy's hops, unfinished (71 atoms): 20 min on 16 vCPUs (AMD EPYC)."]}}